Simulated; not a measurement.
{"formula": "Fe5Al", "space_group": "P4/mmm", "property": "magnetic ground state among collinear orders", "method": {"name": "r²SCAN", "program": "dft", "known_error": "On metals of V to Ni other than oxides and halides in our tests, it told rightly whether a magnet has a net moment or is an antiferromagnet in 82 of 96, made strong magnets' net moments 14% too large on average, and gave moments to 13 of 22 that have no magnetic order. Its competing phases and elements may have used any of our builds. Put on one zero, their energies agreed within 0.13 meV per atom in nine of ten, but about one magnetic run in fifty ended in another state."}, "notes": ["The moments are spins alone, and a site's is that within a sphere whose radius is about 0.4 of its atom's shortest bond.", "A label such as Fe1 counts that element's sites, in the structure's order.", "Moments that are too large can reverse the polarisation's sign, as they do in iron.", "r²SCAN puts the magnetic metals Cr, Fe and Co too low in energy beside many of their compounds, so one that has been made can seem unstable, most of all where that element is among its competing phases.", "In our tests r²SCAN made most magnetic metals' net moments too large, a few by over half. A weak moment can be several times too large, and even a large one may not be real."], "caution": "Some of these results are doubtful; see the notes after them.", "structure": {"cell": {"a": 2.972, "c": 8.164}, "sites": [["Fe", "1a", 0, 0, 0], ["Fe", "2g", 0, 0, 0.3263], ["Fe", "2h", 0.5, 0.5, 0.1687], ["Al", "1d", 0.5, 0.5, 0.5]], "relaxed_in": "r²SCAN", "starting_structure": "a calculated one from the Alexandria database"}, "values": {"magnetic_order": "ferromagnetic", "kind_of_order_is_decided_in_this_method": true, "net_moment_μB_per_formula_unit": 12.65, "magnetisation_T": 2.04, "site_moments_μB": {"Fe1": 2.86, "Fe2": 2.53, "Fe3": 2.76, "Al": -0.13}, "spin_polarisation_at_fermi_level_percent": -48, "list_of_orders": [{"order": "parallel spins", "energy_meV_per_magnetic_atom": 0}, {"order": "spins opposed in none of the Fe2–Fe3 pairs at 2.46 Å, none of the Fe1–Fe3 pairs at 2.51 Å, none of the Fe3–Fe3 pairs at 2.76 Å and all of the Fe2–Fe2 pairs at 2.84 Å", "energy_meV_per_magnetic_atom": 18.8}, {"order": "spins opposed in none of the Fe2–Fe3 pairs at 2.46 Å, half of the Fe1–Fe3 pairs at 2.51 Å, all of the Fe3–Fe3 pairs at 2.76 Å and all of the Fe2–Fe2 pairs at 2.84 Å", "energy_meV_per_magnetic_atom": 134}, {"order": "spins opposed in all of the Fe2–Fe3 pairs at 2.46 Å, none of the Fe1–Fe3 pairs at 2.51 Å, none of the Fe3–Fe3 pairs at 2.76 Å and none of the Fe2–Fe2 pairs at 2.84 Å", "energy_meV_per_magnetic_atom": 349}]}, "ground_state": {"method": "r²SCAN", "program": "dft", "energy_above_hull_meV_per_atom": 48}, "notes_on_the_results": {"notes": ["By their coarse meshes of k-points, the list's energies can be several meV off.", "The polarisation is averaged over about 0.1 eV, and is negative since it favours the minority spin.", "The crystal lies 48 meV per atom above another structure of this formula, one built by analogy with a form of Fe₄GaAl, in space group C2/m.", "This is the lowest state found from 27 collinear starts. The list's distances and energies, per Fe, are from rougher runs with fewer k-points, on the structure relaxed from parallel spins. With the two compared states relaxed and with the full k-points, the best other state lies 14.8 meV per Fe higher. The list leaves out further states, from +153 up."]}}